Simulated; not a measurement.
{"formula": "SrCu3Ru4O12", "space_group": "Im-3", "property": "magnetic moments under pressure", "method": {"name": "r²SCAN, from cells of slightly less and more volume with the shape and atoms relaxed, at 0 K", "program": "dft", "known_error": "In our tests of r²SCAN on three strongly magnetic metals, the net moment's fall with pressure was within 12% of the measured one in two of them, but three times too small in YFe₂, and in 29 crystals whose d ln m/d ln V was 1 or more, another meta-GGA found no magnetic order in half, and typically differed by a factor of two in the rest."}, "notes": ["The remaining notes are on the crystal's structure and ground state.", "Without a U, r²SCAN can turn an insulating oxide or halide with moments into a metal.", "r²SCAN can give a metal moments that are too large, or that the real one lacks, and can choose the wrong order."], "caution": "The crystal's structure or ground state is in some doubt; see the notes after the results.", "structure": {"cell": {"a": 7.443}, "sites": [["Sr", "2a", 0, 0, 0], ["Cu", "6b", 0, 0.5, 0.5], ["Ru", "8c", 0.25, 0.25, 0.25], ["O", "24g", 0, 0.1751, 0.3113]], "relaxed_in": "r²SCAN", "starting_structure": "a calculated one from the Materials Project"}, "values": {"log_moment_slope_with_log_volume": 0.85, "hydrostatic_bulk_modulus_GPa": 234}, "ground_state": {"method": "r²SCAN", "program": "dft", "energy_above_hull_meV_per_atom": 0, "magnetic_order": "ferrimagnetic"}, "notes_on_the_results": {"notes": ["With 2% less and more volume (steps of 0.02 in ln V), and the shape and atoms relaxed, in the same magnetic order, the pressure changes by +4.90 and −4.47 GPa, which is a bulk modulus of 234 GPa.", "The integral of the spin density's size, which is 0.39 μB per atom, changes by −1.72% when squeezed and by +1.66% when stretched, so d ln m/d ln V is 0.85. The net moment doesn't change.", "The remaining notes are on the crystal's structure and ground state.", "The ground state leaves out spin–orbit coupling, which is strong on Ru, and can change or remove the moments, and with them the order and any gap."]}, "run_times": {"this_property": ["r²SCAN relaxation in a fixed cell, 3 runs (20 atoms, 8×8×8 k-mesh, spin-polarised, 3 steps): 20 to 23 s each on 16 vCPUs (AMD EPYC), summing to 65 s."]}}